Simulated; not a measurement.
{"formula": "Ba2MgWO6", "space_group": "Fm-3m", "property": "relaxed structure and ground state", "method": {"name": "r²SCANh", "program": "dft", "in_general": "The crystal is relaxed with density functional theory in a plane-wave PAW code, using r²SCANh, a hybrid of r²SCAN with a tenth of exact exchange, with spin. DFT starts from a learned potential's guess (PET-MAD or PET-OMat) where that lies near the starting structure, and from the starting structure too where the guess goes far. A few collinear magnetic orders are tried wherever a moment survives, and the relaxation keeps the starting symmetry unless such an order lowers it. All this is at 0 K, for perfectly ordered crystals, without zero-point energy, spin–orbit coupling, a Hubbard U or long-range dispersion forces. Here r²SCAN relaxes each crystal first and searches its magnetic orders. r²SCANh then relaxes it again on a coarser k-mesh, and its energy is corrected to the usual mesh by the change that r²SCAN shows between the two. That leaves an error of about 2 meV per atom in an insulator, and up to 20 in a metal. Where both functionals give a crystal no moments and a gap of over 0.15 eV, and r²SCAN shows that the coarser mesh displaces its structure, that is corrected in the same way."}, "values": {"volume_Å3_per_atom": 13.26, "density_g_per_cm3": 7.25, "formation_energy_eV_per_atom": -3.002, "band_gap_eV": 4.18, "least_direct_gap_eV": 4.23, "magnetic_order": "none"}, "structure": {"cell": {"a": 8.095}, "sites": [["Ba", "8c", 0.25, 0.25, 0.25], ["Mg", "4a", 0, 0, 0], ["W", "4b", 0.5, 0.5, 0.5], ["O", "24e", 0.2623, 0, 0]], "relaxed_in": "r²SCANh", "starting_structure": "a measured one from the Crystallography Open Database", "before_relaxation": {"space_group": "Fm-3m", "cell": {"a": 8.108}, "sites": [["Ba", "8c", 0.25, 0.25, 0.25], ["Mg", "4a", 0, 0, 0], ["W", "4b", 0.5, 0.5, 0.5], ["O", "24e", 0.262, 0, 0]]}}, "measured": ["Measured at an unlisted temperature: a = 8.108 Å (Day et al., Journal of Solid State Chemistry, 2011; COD 1563080). The relaxed volume is 0.5% smaller. In the measured cell, the relaxed fractional coordinates put every atom within 0.01 Å of its measured place."], "notes_on_the_results": {"notes": ["Relaxed Ba₂MgWO₆: space group Fm-3m, 10 atoms in the primitive cell, 13.26 Å³ per atom, 7.25 g/cm³", "Neighbours: Ba has 12 O at 2.86 Å [BaO₁₂ cuboctahedron]. Mg has 6 O at 2.12 Å [MgO₆ octahedron]. W has 6 O at 1.92 Å [WO₆ octahedron]. O has 1 W at 1.92 Å, 1 Mg at 2.12 Å and 4 Ba at 2.86 Å. The shortest Ba–Mg distance is 3.51 Å and Ba–W 3.51 Å.", "Formation energy: −3.002 eV per atom, from bcc Ba (space group Im-3m), hcp Mg (space group P6_3/mmc), bcc W (space group Im-3m) and O₂ molecules.", "Magnetism: no moments.", "r²SCAN had relaxed the crystal to 13.35 Å³ per atom.", "Band gap (r²SCANh): 4.18 eV, indirect, from Γ to X. The least direct gap is 4.23 eV, at X. On this structure r²SCAN's gap is 3.38 eV, and its least direct gap is 3.43 eV."]}, "run_times": {"this_calculation": ["r²SCAN single point, 4 runs (10 atoms): from 2 s (3×3×3 k-mesh) to 9 s (4×4×4 k-mesh, spin-polarised) on 4 vCPUs (AMD EPYC), summing to 18 s.", "r²SCAN relaxation (10 atoms, 4×4×4 k-mesh, 4 steps): 9 s on 4 vCPUs (AMD EPYC).", "r²SCANh relaxation (10 atoms, 3×3×3 k-mesh, 4 steps): 31 s on 16 vCPUs (AMD EPYC).", "r²SCAN single point with band energies, 3 runs (10 atoms, 4×4×4 k-mesh): from 3 s (bands at 12 k-points) to 4 s (bands at 33 k-points) on 4 vCPUs (AMD EPYC), summing to 10 s.", "r²SCANh single point (10 atoms, 4×4×4 k-mesh): 8 s on 16 vCPUs (AMD EPYC).", "Together these used 13 vCPU-minutes."]}}